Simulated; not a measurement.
{"formula": "LaMg2Ga4", "space_group": "Immm", "property": "plasma frequency and Fermi velocity", "method": {"name": "r²SCAN", "program": "The DFT code and BoltzTraP2 26.3.1", "known_error": "In our tests on 28 metals, its plasma frequencies missed the measured ones by 13% in the median and were mostly too high, most of all in the magnets Fe and FeSn, at 1.7 and 2.6 times the measured."}, "notes": ["BoltzTraP2 interpolated the bands from 605 irreducible k-points. The sums over the Fermi surface are at 300 K, without spin–orbit coupling. The plasma frequency is Drude's, unscreened. All electrons are taken to have one mean free path λ, which isn't calculated. Correlations that make electrons heavier are left out."], "structure": {"cell": {"a": 4.204, "b": 4.309, "c": 16.887}, "sites": [["La", "2a", 0, 0, 0], ["Mg", "4j", 0.5, 0, 0.1859], ["Ga", "4i", 0, 0, 0.4261], ["Ga", "4j", 0.5, 0, 0.3467]], "relaxed_in": "r²SCAN", "starting_structure": "a calculated one from the Alexandria database"}, "values": {"plasma_frequency_eV": 4.07, "rms_fermi_velocity_1e5_m_per_s": 5.82, "resistivity_times_mean_free_path_1e-16_ohm_m2": 18.9, "lowest_plasma_frequency_eV": 2.43, "highest_plasma_frequency_eV": 4.9, "resistivity_times_mean_free_path_along_best_axis_1e-16_ohm_m2": 13.4, "resistivity_times_mean_free_path_along_worst_axis_1e-16_ohm_m2": 44.5}, "ground_state": {"method": "r²SCAN", "program": "dft", "energy_above_hull_meV_per_atom": 11, "magnetic_order": "none"}, "notes_on_the_results": {"notes": ["The plasma frequency is 4.90 eV along b, 4.44 along a and 2.43 along c, with a root mean square of 4.07. On their own k-mesh, these sums have 0.41 states per eV and atom at the Fermi level.", "The resistivity times λ is 13.4 × 10⁻¹⁶ Ω m² along b, 16.1 along a and 44.5 along c, with a harmonic mean of 18.9."]}, "run_times": {"this_property": ["r²SCAN single point with band energies (7 atoms, 320 k-points, bands at 98 k-points): 21 s on 4 vCPUs (AMD EPYC).", "r²SCAN single point with band energies, 4 runs (7 atoms, 320 k-points): from 10 s (bands at 229 k-points) to 15 s (bands at 605 k-points) on 16 vCPUs (AMD EPYC), summing to 50 s.", "BoltzTraP2, band interpolation and Boltzmann transport, 3 runs (7 atoms, 4 bands): from 6 s (98 irreducible k-points) to 7 s (605 irreducible k-points) on 4 vCPUs (AMD EPYC), summing to 19 s.", "Together these used 16 vCPU-minutes."]}}